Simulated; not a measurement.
{"step": "RhHF5* → RhF5* + H*", "face": "Rh(111)", "about": "Part of a network of reactions for the thermal atomic layer deposition of Rh on itself. The slab was cut from the crystal at rev-vdW-DF2's lattice (a = 3.811 Å), and is 6.6 Å thick, with its lowest 50% of atoms held. In rev-vdW-DF2's tests of this slab with Cl, CO and an adatom, a finer k-mesh than the energies' moved an energy of adsorption by up to 0.01 eV (0.6%), a wider cell (where the site was the same) by 0.04 eV (2.1%), and more held layers by 0.06 eV (3.0%), where the percentages are of those energies' mean size. The clean slab has no moment in rev-vdW-DF2, but r²SCAN+rVV10 has a magnetic state that is 3 meV an atom lower, which isn't used.", "method": "Plane-wave PAW DFT in our DFT code. rev-vdW-DF2 made the structures and vibrations, from starts that learned potentials proposed, and r²SCAN+rVV10, optB88-vdW and RPBE are single points on those structures. optB88-vdW is close kin to rev-vdW-DF2, so their agreement shows little, and RPBE has no dispersion, so it binds large fragments too weakly. A star marks what is adsorbed. Each fragment is alone in its cell on a clean face, where a film that grows is crowded and rough. Energies are electronic, with no zero-point energy unless they say so. The slab is Rh64, with its lowest 32 atoms held, in a cell of 1.01 nm² by 25 Å, with a dipole correction. Its k-mesh is 2×2 shifted for structures and 3×3 shifted for energies, which are extrapolated from a Gaussian smearing of 0.2 eV. Each energy had a search for lower electronic states. rev-vdW-DF2's also tested for a magnet, and the other methods have spin only where it found one. Wavenumbers are with the slab held still, so by the reduced mass the stretch of a bond to one of its atoms is too low, by up to about half where that atom is much the lighter. Reactants and products are each at their lowest found, and apart, from runs that aren't among those timed here. Atoms count as bonded within 1.22 times the sum of their covalent radii plus 0.1 Å, and hollows of different stacking aren't told apart.", "search": "The learned potential PET-MAD began 18 scans and 40 guesses with the bonds half made, and refined the lowest, which it also tried at 24 other places. Another learned potential climbed from 32 copies of the lowest tops. DFT tried 2 of the lowest paths, and a lower one may exist. Moves between sites and conformers are taken to be faster than the step. One calculator jumped between all these structures, which is the likely cause of any warning on its trajectory's energy.", "known_errors": ["Against 15 barriers of small molecules on Ru, Rh, Ir and NiAl, derived from measurements (three are those of functionals that match molecular beams, one of them RPBE), the mean absolute error was 0.41 eV (46% of the mean size) in rev-vdW-DF2, 0.50 (55%) in r²SCAN+rVV10, 0.35 (39%) in optB88-vdW and 0.16 (18%) in RPBE. On average rev-vdW-DF2 put the 7 from the gas 0.56 eV (77%) too low, the 5 splittings on the surface 0.29 eV (31%) too low and the 3 recombinations 0.28 eV (22%) too high. In rev-vdW-DF2, 29 differences between them of over 0.2 eV (0.87 on average) were 58% off, and 86% had the right sign. So rev-vdW-DF2 missed our pass mark (0.2 eV and 25%, with differences under 50% off and 85% right in sign). RPBE met it. Trends between faces are barely tested. No measured case had a halogen, a precursor or a large ligand, or was on Mo or a silicide.", "In all 26 whole reactions that were checked against tabulated enthalpies (of metal halides, carbonyls and RuO₄), all four methods put the way from the gaseous precursor to the film too far uphill, by a mean 1.6 to 1.9 eV a molecule (47% to 57% of the mean size). Their spread doesn't show this error, and how it's shared among the steps is unknown.", "A random 162 steps were searched again on PET-MAD alone, about three times as hard and from another seed. In rev-vdW-DF2 its top was over 0.1 eV lower (about 14% of a typical barrier) in 24, and that much higher in 11. Only 10 of the lower ones were converged saddles that lead to the products, and those were at most 0.5 eV lower.", "As a test of the program alone, VASP made r²SCAN+rVV10 single points on the same structures for 1099 steps of smaller fragments without spin. Its barriers differed from our DFT code's by a mean 0.004 eV (0.6% of their mean size), and by at most 0.03."], "outcome": "The top is a saddle that was converged on DFT's forces, with a negative curvature along its mode. DFT relaxations from its two sides gave the structures before and after it. Those could stop at 0.05 eV/Å, so either may be a shelf and no true minimum.", "top_above_the_reactants_eV": {"rev-vdW-DF2": 0.03, "r²SCAN+rVV10": 0.02, "optB88-vdW": 0.04, "RPBE": 0.07, "range": "0.05 eV, of values near zero (0.02 eV without RPBE)"}, "reaction_energy_eV": {"rev-vdW-DF2": -0.88, "r²SCAN+rVV10": -0.87, "optB88-vdW": -0.89, "RPBE": -0.88, "range": "0.02 eV, 2% of their mean size (0.02 eV without RPBE)", "signs": "agree"}, "rates": {"about": "By transition-state theory, at kT/h over the highest in free energy of the top and the two sides, with no tunnelling, diffusion or count of equivalent paths. Where two fragments meet, a constant is per site, and is to be multiplied by both coverages. The adsorbate's atoms vibrate harmonically on a rigid slab, with imaginary modes and those under 50 cm⁻¹ raised to that, which understates the entropy of what is loosely bound.", "°C": [200, 300, 400], "forward": {"rev-vdW-DF2_zero_point_change_to_the_top_eV": -0.02, "rev-vdW-DF2_prefactor_over_the_top_at_300_°C_per_s": "6.9e+12", "log10_rate_constant_per_s": {"rev-vdW-DF2": [12.7, 12.8, 12.8], "r²SCAN+rVV10": [12.9, 12.9, 12.9], "optB88-vdW": [12.6, 12.7, 12.7], "RPBE": [12.3, 12.4, 12.5], "range": [0.6, 0.5, 0.4], "range_without_RPBE": [0.3, 0.2, 0.2]}}, "backward": {"rev-vdW-DF2_zero_point_change_to_the_top_eV": 0.01, "rev-vdW-DF2_prefactor_over_the_top_at_300_°C_per_s": "7.2e+12", "log10_rate_constant_per_s": {"rev-vdW-DF2": [2.9, 4.7, 5.9], "r²SCAN+rVV10": [3.2, 4.9, 6.1], "optB88-vdW": [2.8, 4.6, 5.9], "RPBE": [2.6, 4.4, 5.7], "range": [0.6, 0.5, 0.4], "range_without_RPBE": [0.4, 0.3, 0.2]}}}, "in_rev-vdW-DF2": {"apart": {"RhHF5*": "Rh to 2 Rh; F to 1 Rh (×4); H to 3 Rh", "RhF5*": "Rh to 2 Rh; F to 1 Rh (×4)", "H*": "H to 3 Rh"}, "along_the_path": {"before": {"eV_against_the_top_on_the_structures_mesh": -0.03, "parting_Rh1–H7_Å": 1.93, "bonded": "Rh to 2 Rh; F to 1 Rh (×4); H to 3 Rh"}, "top": {"eV_against_the_top_on_the_structures_mesh": 0.0, "parting_Rh1–H7_Å": 2.28, "bonded": "Rh to 2 Rh; F to 1 Rh (×4); H to 3 Rh"}, "after": {"eV_against_the_top_on_the_structures_mesh": -0.13, "parting_Rh1–H7_Å": 3.12, "bonded": "Rh to 2 Rh; F to 1 Rh (×4); H to 3 Rh"}}, "at_the_top": {"bonds_to_the_slab_Å": {"Rh1–Rh(s)": [2.68, 2.68], "F3–Rh(s)": [2.14], "F4–Rh(s)": [2.15], "F5–Rh(s)": [2.14], "F6–Rh(s)": [2.12], "H7–Rh(s)": [1.72, 1.72, 1.72]}, "own_bonds_Å": {"Rh1–F2": 1.9, "Rh1–F3": 1.98, "Rh1–F4": 2.02, "Rh1–F5": 1.98, "Rh1–F6": 2.01}, "bader_charge_e": -1.41, "bader_charges_e": {"Rh1": 1.45, "F2": -0.5, "F3": -0.56, "F4": -0.57, "F5": -0.56, "F6": -0.56, "H7": -0.12}, "work_function_eV": {"clean": 5.43, "with_it": 6.96}, "d_band_centre_of_the_bonded_atoms_when_clean_eV": -1.77, "largest_move_of_a_slab_atom_Å": 0.19, "wavenumbers_cm-1": "370i 58 67 80 126 130 162 171 214 219 265 292 298 339 424 440 459 482 589 1373 1409", "structure_Å": "Rh1 0.00 0.00 2.28; F2 0.00 0.00 4.18; F3 1.00 1.71 2.16; F4 -1.74 1.01 2.21; F5 -0.98 -1.72 2.16; F6 1.74 -1.00 2.17; H7 -0.68 0.39 0.14; Rh(s) -0.72 -1.33 0.07; Rh(s) 0.79 1.28 0.07; Rh(s) -2.17 1.25 0.11; Rh(s) 2.05 -1.18 0.08"}}, "run_times": ["a search for a fragment's poses with the learned potential PET-MAD (71 atoms): 1,118 s on 16 vCPUs (Intel Xeon).", "a search for a step's saddles with the learned potential PET-MAD (71 atoms): 557 s on 16 vCPUs (Intel Xeon).", "rev-vdW-DF2 search for a saddle and its ends in our DFT code, with the learned potential PET-MAD choosing the steps (71 atoms): 609 s on 16 vCPUs (Intel Xeon).", "rev-vdW-DF2 relaxation of a slab in our DFT code (64 atoms): 27 s on 16 vCPUs (AMD EPYC).", "rev-vdW-DF2 single point on a slab in our DFT code, with a search for lower electronic states, 3 runs (64 to 71 atoms): 18 to 727 s each on 16 vCPUs (AMD EPYC, Intel Xeon).", "r²SCAN+rVV10 single point on a slab in our DFT code, with a search for lower electronic states, 2 runs (64 to 71 atoms): 101 to 221 s each on 16 vCPUs (AMD EPYC).", "optB88-vdW single point on a slab in our DFT code, with a search for lower electronic states, 2 runs (64 to 71 atoms): 40 to 41 s each on 16 vCPUs (AMD EPYC).", "RPBE single point on a slab in our DFT code, with a search for lower electronic states, 2 runs (64 to 71 atoms): 29 to 42 s each on 16 vCPUs (AMD EPYC).", "searches for saddles and their ends with a learned potential, and not DFT (71 atoms): 30 s on one shared H100.", "rev-vdW-DF2 force constants of an adsorbate by finite differences in our DFT code, 2 runs (71 atoms): 223 to 368 s each on 16 vCPUs (AMD EPYC)."]}